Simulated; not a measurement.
{"formula": "YNpGe2O8", "space_group": "I-4m2", "property": "magnetic ground state among collinear orders", "method": {"name": "r²SCAN", "program": "dft", "known_error": "On compounds of Ce, Yb and the actinides in our tests, it told rightly whether a magnet has a net moment or is an antiferromagnet in 29 of 41, and gave moments to 30 of 43 that have no magnetic order."}, "notes": ["The moments are spins alone, and a site's is that within a sphere whose radius is about 0.4 of its atom's shortest bond.", "A label such as O1 counts that element's sites, in the structure's order.", "The values with spin–orbit coupling rest on a further run, with no atom moved and the spins started along c. All the others leave it out. A small change in an actinide's spin doesn't show that the coupling matters little.", "A partly filled 5f shell has several states in r²SCAN, and a calculation can end in one that is up to 0.1 eV per atom above the lowest, with another gap and another ranking of the magnetic orders.", "The moments on neptunium are the spins alone, without the orbital moment, which opposes the spin and is usually as large or larger. The real moments on neptunium, and their order, may be quite different, or they may vanish.", "r²SCAN puts the filled 5f levels of neptunium too high and the empty ones too low, so the real gap may be much wider than r²SCAN's, as it was by 1.5 to 2 eV in our tests of three dioxides.", "With spin–orbit coupling a gap in r²SCAN is usually too narrow, so it needn't be nearer the real one than the gap without."], "caution": "Some of these results are doubtful; see the notes after them.", "structure": {"cell": {"a": 6.97, "c": 6.401}, "sites": [["Y", "2a", 0, 0, 0], ["Np", "2c", 0, 0.5, 0.25], ["Ge", "2b", 0, 0, 0.5], ["Ge", "2d", 0, 0.5, 0.75], ["O", "8i", 0.1899, 0, 0.6799], ["O", "8i", 0.3172, 0, 0.0629]], "relaxed_in": "r²SCAN", "starting_structure": "a calculated one from the Alexandria database"}, "values": {"magnetic_order": "ferromagnetic", "kind_of_order_is_decided_in_this_method": false, "net_moment_μB_per_formula_unit": 2.0, "magnetisation_T": 0.15, "site_moments_μB": {"Np": 1.85, "O1": -0.03}, "with_spin_orbit": {"sizes_of_spin_moments_μB": {"Np": 1.69}, "net_spin_moment_μB_per_formula_unit": 1.84}, "without_it_on_the_same_k_points": {"sizes_of_spin_moments_μB": {"Np": 1.85}, "net_spin_moment_μB_per_formula_unit": 2.0}, "list_of_orders": [{"order": "parallel spins", "energy_meV_per_magnetic_atom": 0}, {"order": "spins opposed in half of the Np–Np pairs at 5.88 Å, all at 6.40 Å and all at 6.97 Å", "energy_meV_per_magnetic_atom": 0.3}, {"order": "spins opposed in half of the Np–Np pairs at 5.88 Å, none at 6.40 Å and all at 6.97 Å", "energy_meV_per_magnetic_atom": 0.5}, {"order": "spins opposed in half of the Np–Np pairs at 5.88 Å, all at 6.40 Å and half at 6.97 Å", "energy_meV_per_magnetic_atom": 0.8}, {"order": "spins opposed in all of the Np–Np pairs at 5.88 Å, none at 6.40 Å and none at 6.97 Å", "energy_meV_per_magnetic_atom": 2.9}]}, "ground_state": {"method": "r²SCAN", "program": "dft", "energy_above_hull_meV_per_atom": 52}, "notes_on_the_results": {"notes": ["By their coarse meshes of k-points, the list's energies can be several meV off.", "The magnetic order is undecided, since the lowest states are too close to rank with confidence. One of them has opposed spins and no net moment, and the values are for another.", "This is the lowest state found from six collinear starts. The list's distances and energies, per Np, are from rougher runs with fewer k-points, on the structure relaxed from parallel spins. With the full k-points, and relaxed only where that promised a gain, the best other state of short period (spins opposed in half of the pairs at 5.88 Å, none at 6.40 Å and all at 6.97 Å) lies 0.5 meV per Np higher. An order that turns over less often, as with two layers up and two down, or unevenly, as with one spin in four, lies closer to parallel spins, at +0.3 meV per Np with the full k-points, but isn't counted as the best other state. The gap depends on the order: in r²SCAN and on the same k-points, another state, with opposed spins and no net moment, has a gap that is 0.23 eV wider. The list leaves out the state without moments, which lies at +1451."]}}